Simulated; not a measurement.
{"formula": "BaAlNbO5", "space_group": "C2/c", "property": "point defect", "of": {"defect": "Mg on Al's site"}, "method": {"name": "HSE06 supercell at one k-point, with the atoms held where r²SCAN left them after a search in PBEsol, and corrected for its size", "program": "VASP 6.6.1, with our DFT code for the band gap and the permittivities, and pydefect 0.10.1 for the correction"}, "notes": ["Charges from +1 to −1 were calculated, in a supercell of 80 atoms whose images lie 10.6 Å apart. There, at one mean-value k-point, away from Γ, VASP relaxed nine defect structures with PBEsol, and then, with r²SCAN, the best at each charge that the defect held. A relaxation stops, often at its first step in the second functional, once it is predicted to gain under 4 meV more in the first or 8 meV in the second, and that gain is counted. One that runs out of steps may have up to 50 meV left. The size correction (after Kumagai and Oba) uses a static permittivity of 13 to 146 by axis.", "Only the nearest neighbours are listed, so longer bonds may be left out.", "In such a compound of Nb, HSE06's gap may be too wide as well as too narrow, and the levels' depths err with it.", "The remaining notes are on the crystal's structure and ground state.", "In a wide-gap oxide of Ti, V, Nb, Ta, Mo or W, the gap in r²SCAN is typically 0 to 15% below the measured edge of absorption, by our tests."], "caution": "Some of these results are doubtful; see the notes after them.", "structure": {"cell": {"a": 7.042, "b": 9.358, "c": 7.524, "beta": 114.39}, "sites": [["Ba", "4e", 0, 0.3321, 0.25], ["Al", "4e", 0, 0.6898, 0.25], ["Nb", "4a", 0, 0, 0], ["O", "4e", 0, 0.0556, 0.25], ["O", "8f", 0.0856, 0.1989, 0.605], ["O", "8f", 0.204, 0.4281, 0.8987]], "relaxed_in": "r²SCAN", "starting_structure": "a guess, made by putting other elements into a known structure and scaling its cell"}, "values": {"host_band_gap_eV": 4.48, "stable_charges": null, "transition_levels": [{"charges": "0/-1", "above_valence_band_eV": null, "below_conduction_band_eV": null}]}, "ground_state": {"method": "r²SCAN", "program": "our DFT code", "energy_above_hull_meV_per_atom": 56, "magnetic_order": "none"}, "notes_on_the_results": {"notes": ["VASP then ran HSE06 on three of the defect's structures and on the perfect cell, with the atoms held. Those are the states that were stable in r²SCAN or might become so, and the hybrid hasn't tested any other charge. The valence-band top is the perfect cell's highest level, moved by r²SCAN's step from its k-point to the true top, and the gap of 4.5 eV is HSE06's by our DFT code.", "The study in r²SCAN has these doubts. A hole traps itself beside it by 1.03 eV, and in the perfect crystal by 0.91 eV, so the defect hardly binds it, and the energy and levels at a charge of 0 aren't counted. The hybrid ran only on its structures, so a level beside a charge of 0 isn't settled here either.", "As the Fermi level rises through the gap, the defect's charge seems to go from 0 to −1. (0/−1) isn't settled, and came out 0.76 eV above the valence-band top and 3.72 eV below the conduction-band bottom. No positive state was found to be stable in the gap (but no starting structure put a second hole into the first one's distortion).", "Counting from the valence-band top, the study from r²SCAN's energies, in the same gap, has (0/−1) at 1.03 eV. That study's energy at a charge of 0 isn't plain r²SCAN's, whose self-interaction tends to spread a carrier. The trapped hole's energy is taken from its orbital, as calculated in the same structure without that carrier. Not all of that study's levels are settled.", "At a charge of −1, it has 4 O at 1.94 to 1.96 Å, where Al had 4 O at 1.79 Å. At a charge of 0, with one unpaired electron and 78% of the atoms' spin on one O, it has 4 O at 1.93 to 2.01 Å, where Al had 4 O at 1.79 Å.", "With self-interaction taken out, the study in r²SCAN traps a hole 1.03 eV from the valence-band top, at a charge of 0. Methods can differ by half an eV or more on such a carrier, even on one structure."], "on_the_method": {"known_error": "Only two deep acceptors' levels were checked, which were 0.06 and 0.13 eV deeper than measured."}}, "run_times": {"this_property": ["Our DFT code, r²SCAN single point (16 atoms, 45 k-points): 12 s on 4 vCPUs (Intel Xeon).", "Our DFT code, HSE06 single point with band energies (16 atoms, 24 k-points, bands at 5 k-points): 64 s on 16 vCPUs (Intel Xeon).", "Our DFT code, r²SCAN single point with band energies (16 atoms, 84 k-points, bands at 4 k-points): 24 s on 4 vCPUs (Intel Xeon).", "Our DFT code, r²SCAN DFPT Γ-point phonons, permittivity and Born charges with their ground state (16 atoms, 45 k-points, further k-points of its own for the field's response): 67 s on 16 vCPUs (Intel Xeon).", "Our DFT code, r²SCAN DFPT Γ-point phonons with their ground state (16 atoms, 160 k-points): 63 s on 16 vCPUs (Intel Xeon).", "pydefect, finite-size charge corrections, 15 runs: 3 to 4 s each on 4 vCPUs, summing to 46 s.", "Its runs, timed or not, include those on the perfect crystal, and the semilocal search for the defect's structures."]}}